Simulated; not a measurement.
{"formula": "BaSnF4", "space_group": "Cmcm", "property": "relaxed structure and formation energy", "method": {"name": "r²SCAN", "program": "dft", "known_error": "On layered and molecular crystals in our tests, it missed measured formation enthalpies by 0.09 eV per atom on average, and without dispersion forces made volumes 4% too large. Its competing phases and elements may have used any of our builds. Put on one zero, their energies agreed within 0.13 meV per atom in nine of ten, but about one magnetic run in fifty ended in another state."}, "notes": ["The values with spin–orbit coupling rest on a further run, with no atom moved. All the others leave it out.", "The hull is built from a list of measured and predicted phases of these elements, in the same method. Most of those were relaxed by a learned potential and then loosely by DFT, which in a few left the potential's cell as it was.", "A label such as F1 counts that element's sites, in the structure's order.", "The formation energy is relative to bcc Ba, grey Sn and F₂ molecules.", "The gap of a halide in r²SCAN is typically 25 to 35% too narrow, by our tests."], "values": {"formation_energy_eV_per_atom": -3.245, "energy_above_hull_meV_per_atom": 93, "cohesive_energy_eV_per_atom": 4.71, "band_gap_eV": 3.6, "gap_is_direct": false, "least_direct_gap_eV": 3.81, "density_g_per_cm3": 4.41, "volume_Å3_per_atom": 20.82, "magnetic_order": "none", "formation_energy_with_spin_orbit_eV_per_atom": -3.24, "band_gap_with_spin_orbit_eV": 3.59, "least_direct_gap_with_spin_orbit_eV": 3.8, "dimensions_of_bonding": 2, "is_polar": false, "nearest_neighbours_Å": {"Sn–F": 2.08, "Ba–F": 2.49}, "neighbours": {"Ba": "9 F (5 at 2.49 to 2.69 and 4 at 3.04 Å)", "Sn": "4 F (2 at 2.08 and 2 at 2.22 Å) [SnF₄, all to one side, with angles of 78, 80 and 148°]", "F1": "2 Sn at 2.22 Å (148° apart) and 1 Ba at 2.67 Å", "F2": "2 Ba at 2.49 Å (118° apart)", "F3": "1 Sn at 2.08 Å and 3 Ba (1 at 2.69 and 2 at 3.04 Å)"}, "shortest_distances_of_other_pairs_Å": {"Ba–Sn": 3.91}, "lowest_mixture_of_other_formulas": [{"formula": "BaSn2F6", "space_group": "P-1", "share_of_atoms": 0.75, "formation_energy_eV_per_atom": -3.021, "structure_is_by_analogy": true}, {"formula": "BaF2", "space_group": "Fm-3m", "share_of_atoms": 0.25, "formation_energy_eV_per_atom": -4.183, "structure_is_from": "the Materials Project"}], "energy_above_that_mixture_meV_per_atom": 67}, "measured": ["Measured on BaSnF4 (tetragonal, P4/nmm): density 5.15 g/cm³ (X-ray density)."], "structure": {"cell": {"a": 4.278, "b": 14.616, "c": 7.99}, "sites": [["Ba", "4c", 0, 0.2075, 0.25], ["Sn", "4c", 0, 0.9316, 0.25], ["F", "4c", 0, 0.3901, 0.25], ["F", "4c", 0, 0.6204, 0.25], ["F", "8f", 0, 0.1772, 0.5821]], "relaxed_in": "r²SCAN", "before_relaxation": {"source": "a calculated one from the Alexandria database", "space_group": "P2_1/m", "cell": {"a": 4.533, "b": 7.561, "c": 7.081, "beta": 96.73}, "sites": [["Ba", "2e", 0.2391, 0.25, 0.4663], ["Sn", "2e", 0.8189, 0.25, 0.9247], ["F", "2e", 0.3451, 0.25, 0.8493], ["F", "2e", 0.6998, 0.25, 0.285], ["F", "4f", 0.2069, 0.5698, 0.3174]]}}, "notes_on_the_results": {"notes": ["DFT reaches this structure both by itself and after a learned potential has taken the relaxation's first steps. No distortion of lower symmetry was looked for, except any that an order of spins or orbitals brings, so the crystal may be unstable against one.", "The crystal's relaxation began in space group P2_1/m with 12 atoms in the primitive cell, and ended within 0.03 Å of the higher symmetry of space group Cmcm.", "Through its 9 F, Ba shares faces with 2 Ba and 2 Sn, edges with 4 Ba, and corners with 2 Sn. Through its 4 F, Sn shares faces with 2 Ba, and corners with 2 Ba and 2 Sn (Sn–F–Sn 148°).", "The strongest bonds, judged by their lengths, form layers, and the shortest contact between those is F–F at 3.37 Å.", "The crystal lies 93 meV per atom above another structure of this formula, one from the Materials Project in space group P4/nmm. That structure has a formation energy of −3.338 eV per atom and 17.4 Å³ per atom, and is listed with 12 atoms in its primitive cell. On its own mesh of k-points, that structure's gap is 4.0 eV in r²SCAN. The Materials Project or the COD lists a sample in that space group.", "No moments survive from a start with parallel spins.", "The band gap is indirect, from the zone-boundary point k = (0.5, 0.5, 0) to the zone-boundary point k = (0, 1, 0). The least direct gap lies at a point near k = (0.43, 0.98, 0). Here k is in the reciprocal axes of the conventional cell."]}, "run_times": {"relaxation_and_ground_state": ["The learned potential PET-MAD, first guess at the structure, which DFT may not use (12 atoms): 12 s on 4 vCPUs (AMD EPYC).", "r²SCAN single point, 3 runs (12 atoms): from 9 s (24 k-points) to 19 s (45 k-points, spin-polarised) on 4 vCPUs (Intel Xeon), summing to 45 s.", "r²SCAN relaxation, 3 runs (12 atoms): from 5 s (45 k-points, 2 steps) to 13 s (45 k-points, 9 steps) on 16 vCPUs, summing to 26 s.", "r²SCAN relaxation, 2 runs (12 atoms): 11 s (24 k-points, 2 steps) and 22 s (36 k-points, 7 steps) on 4 vCPUs (Intel Xeon).", "r²SCAN single point with band energies (12 atoms, 45 k-points, bands at 102 k-points): 7 s on 16 vCPUs (AMD EPYC).", "r²SCAN single point with band energies, 2 runs (12 atoms, 45 k-points): 13 s (bands at 10 k-points) and 18 s (bands at 40 k-points) on 4 vCPUs (Intel Xeon).", "r²SCAN+SOC single point with band energies (12 atoms, 24 k-points, bands at 15 k-points): 8 s on 16 vCPUs (AMD EPYC).", "Together these used 19 vCPU-minutes."]}}